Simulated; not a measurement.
{"step": "Al(CH3)2* + RhCl3* → Al(CH3)2Cl* + RhCl2*", "face": "RhAl(110)", "about": "Part of a network of reactions for the thermal atomic layer deposition of RhAl on itself. The slab was cut from the crystal at rev-vdW-DF2's lattice (a = 2.990 Å), and is 6.4 Å thick, with its lowest 50% of atoms held and Al and Rh outermost. In rev-vdW-DF2 it had the lowest surface energy of 8 endings of 5 low-index faces that aren't polar, each in its smallest cell, at chemical potentials midway between those of the film's equilibria with its two neighbouring solids. In rev-vdW-DF2's tests of this slab with Cl, CO and an adatom, a finer k-mesh than the energies' moved an energy of adsorption by up to 0.04 eV (2.3%), a wider cell (where the site was the same) by 0.009 eV (0.5%), and more held layers by 0.06 eV (3.7%), where the percentages are of those energies' mean size.", "method": "Plane-wave PAW DFT in our DFT code. rev-vdW-DF2 made the structures and vibrations, from starts that learned potentials proposed, and r²SCAN+rVV10, optB88-vdW and RPBE are single points on those structures. optB88-vdW is close kin to rev-vdW-DF2, so their agreement shows little, and RPBE has no dispersion, so it binds large fragments too weakly. A star marks what is adsorbed. Each fragment is alone in its cell on a clean face, where a film that grows is crowded and rough. Energies are electronic, with no zero-point energy unless they say so. The slab is Al32Rh32, with its lowest 32 atoms held, in a cell of 1.01 nm² by 25 Å, with a dipole correction. Its k-mesh is 2×2 shifted for structures and 3×3 for energies, which are extrapolated from a Gaussian smearing of 0.2 eV. Each energy had a search for lower electronic states. rev-vdW-DF2's also tested for a magnet, and the other methods have spin only where it found one. Wavenumbers are with the slab held still, so by the reduced mass the stretch of a bond to one of its atoms is too low, by up to about half where that atom is much the lighter. Reactants and products are each at their lowest found, and apart, from runs that aren't among those timed here. For a metal complex that any cycle doses, a whole silane, H2, O2, O3 and N2O, that is only among the forms in which it lands from the gas. Atoms count as bonded within 1.22 times the sum of their covalent radii plus 0.1 Å, and hollows of different stacking aren't told apart.", "search": "The learned potential PET-MAD began 36 scans and 80 guesses with the bonds half made, and refined the lowest. DFT tried 1 of the lowest paths, and a lower one may exist. Moves between sites and conformers are taken to be faster than the step. One calculator jumped between all these structures, which is the likely cause of any warning on its trajectory's energy.", "known_errors": ["Against 15 barriers of small molecules on Ru, Rh, Ir and NiAl, derived from measurements (three are those of functionals that match molecular beams, one of them RPBE), the mean absolute error was 0.41 eV (46% of the mean size) in rev-vdW-DF2, 0.50 (55%) in r²SCAN+rVV10, 0.35 (39%) in optB88-vdW and 0.16 (18%) in RPBE. On average rev-vdW-DF2 put the 7 from the gas 0.56 eV (77%) too low, the 5 splittings on the surface 0.29 eV (31%) too low and the 3 recombinations 0.28 eV (22%) too high. In rev-vdW-DF2, 29 differences between them of over 0.2 eV (0.87 on average) were 58% off, and 86% had the right sign. So rev-vdW-DF2 missed our pass mark (0.2 eV and 25%, with differences under 50% off and 85% right in sign). RPBE met it. Trends between faces are barely tested. No measured case had a halogen, a precursor or a large ligand, or was on Mo or a silicide.", "In all 26 whole reactions that were checked against tabulated enthalpies (of metal halides, carbonyls and RuO₄), all four methods put the way from the gaseous precursor to the film too far uphill, by a mean 1.6 to 1.9 eV a molecule (47% to 57% of the mean size). Their spread doesn't show this error, and how it's shared among the steps is unknown.", "A random 162 steps were searched again on PET-MAD alone, about three times as hard and from another seed. In rev-vdW-DF2 its top was over 0.1 eV lower (about 14% of a typical barrier) in 24, and that much higher in 11. Only 10 of the lower ones were converged saddles that lead to the products, and those were at most 0.5 eV lower.", "As a test of the program alone, VASP made r²SCAN+rVV10 single points on the same structures for 1099 steps of smaller fragments without spin. Its barriers differed from our DFT code's by a mean 0.004 eV (0.6% of their mean size), and by at most 0.03."], "outcome": "On the lowest proposed path DFT found no saddle, and its start relaxed straight to the products. The top is no stationary point: DFT relaxed it with its reacting coordinates held where PET-MAD's path was highest, and with springs on any other bond within the adsorbate that was about to part. Its distances from the slab were held too, as a first relaxation slid away from that point or was otherwise unsound.", "top_above_the_reactants_eV": {"rev-vdW-DF2": 0.03, "r²SCAN+rVV10": 0.07, "optB88-vdW": 0.03, "RPBE": 0.24, "range": "0.21 eV, of values near zero (0.04 eV without RPBE)"}, "reaction_energy_eV": {"rev-vdW-DF2": -1.01, "r²SCAN+rVV10": -0.9, "optB88-vdW": -1.06, "RPBE": -1.1, "range": "0.20 eV, 20% of their mean size (0.16 eV without RPBE)", "signs": "agree"}, "rates": {"about": "By transition-state theory, at kT/h over the highest in free energy of the top and the two sides, with no tunnelling, diffusion or count of equivalent paths. Where two fragments meet, a constant is per site, and is to be multiplied by both coverages. The adsorbate's atoms vibrate harmonically on a rigid slab, with imaginary modes and those under 50 cm⁻¹ raised to that, which understates the entropy of what is loosely bound.", "°C": [200, 300, 400], "forward": {"rev-vdW-DF2_zero_point_change_to_the_top_eV": 0.01, "rev-vdW-DF2_prefactor_over_the_top_at_300_°C_per_s": "8.4e+11", "log10_rate_constant_per_s": {"rev-vdW-DF2": [11.5, 11.6, 11.6], "r²SCAN+rVV10": [11.1, 11.2, 11.3], "optB88-vdW": [11.5, 11.6, 11.6], "RPBE": [9.3, 9.7, 10.1], "range": [2.2, 1.9, 1.5], "range_without_RPBE": [0.4, 0.4, 0.3]}}, "backward": {"rev-vdW-DF2_zero_point_change_to_the_top_eV": -0.02, "rev-vdW-DF2_prefactor_over_the_top_at_300_°C_per_s": "6.4e+12", "log10_rate_constant_per_s": {"rev-vdW-DF2": [1.9, 3.8, 5.2], "r²SCAN+rVV10": [2.6, 4.4, 5.7], "optB88-vdW": [1.3, 3.3, 4.8], "RPBE": [-1.3, 1.2, 2.9], "range": [3.9, 3.2, 2.8], "range_without_RPBE": [1.3, 1.1, 0.9]}}}, "in_rev-vdW-DF2": {"apart": {"Al(CH3)2*": "Al to 2 Al and 2 Rh; C to 1 Rh", "RhCl3*": "Rh to 2 Al and 1 Rh; Cl to 1 Rh; Cl to 1 Al and 1 Rh (×2)", "Al(CH3)2Cl*": "Al to 2 Al and 2 Rh; C to 1 Rh; Cl to 1 Al", "RhCl2*": "Rh to 2 Al and 2 Rh; Cl to 1 Rh (×2)"}, "along_the_path": {"top": {"eV_against_the_top_on_the_structures_mesh": 0.0, "parting_Rh10–Cl13_Å": 2.27, "forming_Al1–Cl13_Å": 4.29, "bonded": "Al to 2 Al and 2 Rh; C to 1 Rh; Rh to 2 Al and 2 Rh; Cl to 1 Al and 1 Rh (×2); Cl to 1 Rh"}, "after": {"eV_against_the_top_on_the_structures_mesh": -0.9, "parting_Rh10–Cl13_Å": 4.41, "forming_Al1–Cl13_Å": 2.32, "bonded": "Al to 2 Al and 2 Rh; C to 1 Rh; Rh to 2 Al and 2 Rh; Cl to 1 Al and 1 Rh (×2); Cl to 1 Al"}}, "at_the_top": {"bonds_to_the_slab_Å": {"Al1–Rh(s)": [2.39, 2.5], "Al1–Al(s)": [2.91, 2.98], "C6–Rh(s)": [2.28], "Rh10–Al(s)": [2.37, 2.48], "Rh10–Rh(s)": [2.89, 3.04], "Cl11–Rh(s)": [2.6], "Cl11–Al(s)": [2.67], "Cl12–Al(s)": [2.5], "Cl12–Rh(s)": [2.6], "Cl13–Rh(s)": [2.69]}, "own_bonds_Å": {"Al1–C2": 1.95, "Al1–C6": 2.22, "Rh10–Cl11": 2.38, "Rh10–Cl12": 2.48, "Rh10–Cl13": 2.27}, "bader_charge_e": -0.99, "bader_charges_e": {"Al1": 1.99, "C2": -0.72, "C6": -0.5, "Rh10": -0.34, "Cl11": -0.5, "Cl12": -0.56, "Cl13": -0.47}, "work_function_eV": {"clean": 5.05, "with_it": 4.89}, "d_band_centre_of_the_bonded_atoms_when_clean_eV": -1.61, "largest_move_of_a_slab_atom_Å": 0.27, "wavenumbers_cm-1": "44i 44 55 70 71 85 101 109 117 125 149 157 159 169 176 193 215 243 260 284 312 377 579 619 649 685 713 1174 1195 1375 1390 1397 1429 2876 2927 2963 3002 3003 3025", "structure_Å": "Al1 0.00 0.00 1.89; C2 0.09 0.69 3.72; H3 -0.93 0.95 4.07; H4 0.51 -0.04 4.43; H5 0.70 1.60 3.74; C6 -0.91 -1.99 2.29; H7 -1.33 -3.00 2.21; H8 0.06 -2.14 2.81; H9 -1.60 -1.46 2.97; Rh10 4.22 -4.84 1.79; Cl11 6.44 -4.05 2.13; Cl12 2.10 -6.09 2.10; Cl13 3.15 -2.89 2.24; Al(s) -1.85 1.06 -0.09; Al(s) 1.66 -1.38 -0.15; Rh(s) 0.76 0.96 -0.15; Rh(s) -0.98 -1.42 0.08; Al(s) 3.43 -6.37 0.00; Al(s) 5.09 -3.85 -0.17; Rh(s) 2.44 -3.76 -0.21; Rh(s) 5.98 -6.37 -0.17; Rh(s) 7.70 -3.93 -0.14; Rh(s) 0.77 -6.22 -0.13"}}, "run_times": ["a search for a fragment's poses with the learned potential PET-MAD (73 atoms): 666 s on 16 vCPUs (Intel Xeon).", "a search for a step's saddles with the learned potential PET-MAD (77 atoms): 2,190 s on 16 vCPUs (AMD EPYC).", "rev-vdW-DF2 search for a saddle and its ends in our DFT code, with the learned potential PET-MAD choosing the steps (77 atoms): 866 s on 16 vCPUs (Intel Xeon).", "rev-vdW-DF2 relaxation of a slab in our DFT code (64 atoms): 21 s on 16 vCPUs (AMD EPYC).", "rev-vdW-DF2 single point on a slab in our DFT code, with a search for lower electronic states, 3 runs (64 to 77 atoms): 12 to 1,329 s each on 16 vCPUs (AMD EPYC, Intel Xeon).", "r²SCAN+rVV10 single point on a slab in our DFT code, with a search for lower electronic states, 2 runs (64 to 77 atoms): 72 to 268 s each on 16 vCPUs (AMD EPYC, Intel Xeon).", "optB88-vdW single point on a slab in our DFT code, with a search for lower electronic states, 2 runs (64 to 77 atoms): 21 to 105 s each on 16 vCPUs (AMD EPYC, Intel Xeon).", "RPBE single point on a slab in our DFT code, with a search for lower electronic states, 2 runs (64 to 77 atoms): 18 to 36 s each on 16 vCPUs (AMD EPYC).", "rev-vdW-DF2 relaxation of a held top in our DFT code, with the learned potential PET-MAD choosing the steps (77 atoms): 47 s on 16 vCPUs (AMD EPYC).", "rev-vdW-DF2 force constants of an adsorbate by finite differences in our DFT code, 3 runs (77 atoms): 310 to 623 s each on 16 vCPUs (Intel Xeon)."]}